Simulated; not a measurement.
{"formula": "C32H30N4O4", "space_group": "P-1", "property": "electric field gradients and quadrupole couplings", "method": {"name": "r²SCAN+rVV10", "program": "dft", "known_error": "In our tests on 74 crystals, 83 quadrupole couplings of various elements lay typically 10% from the measured ones, and within 25% four times in five, though small ones can be far off."}, "notes": ["The gradients are for atoms at rest. Vzz is the tensor's principal value of largest size. A coupling is the size of eQVzz/h, for the isotope's tabulated quadrupole moment Q (Stone, IAEA, INDC(NDS)-0833, 2021). A site's number counts its element's sites in the structure's order.", "Our tests had no ²H, and no ¹⁴N in a molecule. Where water or a CH₃, NH₃ or NH₄ group turns, a measured coupling is an average, and can be far smaller.", "The remaining notes are on the crystal's structure and ground state.", "In a crystal of molecules, the gap in r²SCAN+rVV10 was typically 35 to 45% narrower than by G₀W₀ in our tests."], "caution": "Some of these results are doubtful; see the notes after them.", "values": {"sites": {"C1": {"Vzz_1e21_V_per_m2": 2.85, "asymmetry": 0.14}, "C2": {"Vzz_1e21_V_per_m2": 3.85, "asymmetry": 0.02}, "C3": {"Vzz_1e21_V_per_m2": 2.55, "asymmetry": 0.55}, "C4": {"Vzz_1e21_V_per_m2": 3.06, "asymmetry": 0.07}, "C5": {"Vzz_1e21_V_per_m2": 2.75, "asymmetry": 0.06}, "C6": {"Vzz_1e21_V_per_m2": 2.84, "asymmetry": 0.13}, "C7": {"Vzz_1e21_V_per_m2": 2.6, "asymmetry": 0.35}, "C8": {"Vzz_1e21_V_per_m2": 2.94, "asymmetry": 0.16}, "C9": {"Vzz_1e21_V_per_m2": 2.72, "asymmetry": 0.48}, "C10": {"Vzz_1e21_V_per_m2": 2.99, "asymmetry": 0.64}, "C11": {"Vzz_1e21_V_per_m2": 3.75, "asymmetry": 0.19}, "C12": {"Vzz_1e21_V_per_m2": 3.03, "asymmetry": 0.77}, "C13": {"Vzz_1e21_V_per_m2": 2.88, "asymmetry": 0.1}, "C14": {"Vzz_1e21_V_per_m2": 3.71, "asymmetry": 0.08}, "C15": {"Vzz_1e21_V_per_m2": 3.78, "asymmetry": 0.25}, "C16": {"Vzz_1e21_V_per_m2": 3.13, "asymmetry": 0.05}, "H1": {"Vzz_1e21_V_per_m2": 3.65, "asymmetry": 0.16, "isotope": "2H", "quadrupole_coupling_size_MHz": 0.252, "highest_NQR_line_MHz": 0.199}, "H2": {"Vzz_1e21_V_per_m2": 2.84, "asymmetry": 0.06, "isotope": "2H", "quadrupole_coupling_size_MHz": 0.197, "highest_NQR_line_MHz": 0.15}, "H3": {"Vzz_1e21_V_per_m2": 2.85, "asymmetry": 0.04, "isotope": "2H", "quadrupole_coupling_size_MHz": 0.197, "highest_NQR_line_MHz": 0.15}, "H4": {"Vzz_1e21_V_per_m2": 2.88, "asymmetry": 0.06, "isotope": "2H", "quadrupole_coupling_size_MHz": 0.199, "highest_NQR_line_MHz": 0.152}, "H5": {"Vzz_1e21_V_per_m2": 2.84, "asymmetry": 0.06, "isotope": "2H", "quadrupole_coupling_size_MHz": 0.196, "highest_NQR_line_MHz": 0.15}, "H6": {"Vzz_1e21_V_per_m2": 2.89, "asymmetry": 0.06, "isotope": "2H", "quadrupole_coupling_size_MHz": 0.2, "highest_NQR_line_MHz": 0.152}, "H7": {"Vzz_1e21_V_per_m2": 2.6, "asymmetry": 0.07, "isotope": "2H", "quadrupole_coupling_size_MHz": 0.179, "highest_NQR_line_MHz": 0.138}, "H8": {"Vzz_1e21_V_per_m2": 2.69, "asymmetry": 0.07, "isotope": "2H", "quadrupole_coupling_size_MHz": 0.186, "highest_NQR_line_MHz": 0.142}, "H9": {"Vzz_1e21_V_per_m2": 2.77, "asymmetry": 0.06, "isotope": "2H", "quadrupole_coupling_size_MHz": 0.191, "highest_NQR_line_MHz": 0.147}, "H10": {"Vzz_1e21_V_per_m2": 2.82, "asymmetry": 0.04, "isotope": "2H", "quadrupole_coupling_size_MHz": 0.195, "highest_NQR_line_MHz": 0.148}, "H11": {"Vzz_1e21_V_per_m2": 2.82, "asymmetry": 0.07, "isotope": "2H", "quadrupole_coupling_size_MHz": 0.195, "highest_NQR_line_MHz": 0.15}, "H12": {"Vzz_1e21_V_per_m2": 2.59, "asymmetry": 0.07, "isotope": "2H", "quadrupole_coupling_size_MHz": 0.179, "highest_NQR_line_MHz": 0.138}, "H13": {"Vzz_1e21_V_per_m2": 2.88, "asymmetry": 0.07, "isotope": "2H", "quadrupole_coupling_size_MHz": 0.199, "highest_NQR_line_MHz": 0.153}, "H14": {"Vzz_1e21_V_per_m2": 2.79, "asymmetry": 0.07, "isotope": "2H", "quadrupole_coupling_size_MHz": 0.193, "highest_NQR_line_MHz": 0.148}, "H15": {"Vzz_1e21_V_per_m2": 2.67, "asymmetry": 0.08, "isotope": "2H", "quadrupole_coupling_size_MHz": 0.185, "highest_NQR_line_MHz": 0.142}, "O1": {"Vzz_1e21_V_per_m2": -16.8, "asymmetry": 0.95, "isotope": "17O", "quadrupole_coupling_size_MHz": 10.4, "highest_NQR_line_MHz": 2.78}, "O2": {"Vzz_1e21_V_per_m2": -18.8, "asymmetry": 0.85, "isotope": "17O", "quadrupole_coupling_size_MHz": 11.6, "highest_NQR_line_MHz": 3.16}, "N1": {"Vzz_1e21_V_per_m2": -9.01, "asymmetry": 0.24, "Vzz_axis": "at 59° to its shortest bond (to C)", "isotope": "14N", "quadrupole_coupling_size_MHz": 4.46, "highest_NQR_line_MHz": 3.61}, "N2": {"Vzz_1e21_V_per_m2": -9.99, "asymmetry": 0.3, "Vzz_axis": "at 59° to its shortest bond (to C)", "isotope": "14N", "quadrupole_coupling_size_MHz": 4.94, "highest_NQR_line_MHz": 4.07}}}, "structure": {"cell": {"a": 8.002, "b": 8.772, "c": 10.7, "alpha": 93.46, "beta": 108.55, "gamma": 109.18}, "sites": [["C", "2i", 0.0058, 0.1206, 0.205], ["C", "2i", 0.0283, 0.0454, 0.8019], ["C", "2i", 0.0444, 0.569, 0.8941], ["C", "2i", 0.0704, 0.5958, 0.1262], ["C", "2i", 0.0918, 0.6377, 0.7768], ["C", "2i", 0.1148, 0.6641, 0.0217], ["C", "2i", 0.1376, 0.8232, 0.7931], ["C", "2i", 0.2042, 0.1498, 0.8053], ["C", "2i", 0.2546, 0.5932, 0.7611], ["C", "2i", 0.3377, 0.0826, 0.8025], ["C", "2i", 0.3532, 0.852, 0.4834], ["C", "2i", 0.3566, 0.4732, 0.6183], ["C", "2i", 0.4233, 0.6255, 0.8681], ["C", "2i", 0.4379, 0.4223, 0.1535], ["C", "2i", 0.4573, 0.0943, 0.4031], ["C", "2i", 0.4721, 0.501, 0.2811], ["H", "2i", 0.0273, 0.4639, 0.4111], ["H", "2i", 0.0817, 0.9084, 0.1987], ["H", "2i", 0.1273, 0.6711, 0.2249], ["H", "2i", 0.1418, 0.2067, 0.2104], ["H", "2i", 0.2039, 0.7929, 0.0401], ["H", "2i", 0.2364, 0.2804, 0.809], ["H", "2i", 0.2545, 0.8923, 0.5158], ["H", "2i", 0.2924, 0.7188, 0.4525], ["H", "2i", 0.3227, 0.4131, 0.5169], ["H", "2i", 0.3048, 0.399, 0.0722], ["H", "2i", 0.3671, 0.5397, 0.3023], ["H", "2i", 0.3613, 0.1411, 0.4334], ["H", "2i", 0.4448, 0.6873, 0.9658], ["H", "2i", 0.475, 0.1589, 0.8015], ["H", "2i", 0.4748, 0.1387, 0.3132], ["O", "2i", 0.0716, 0.4368, 0.3407], ["O", "2i", 0.3743, 0.9194, 0.3687], ["N", "2i", 0.2222, 0.5198, 0.6387], ["N", "2i", 0.3068, 0.9223, 0.7977]], "relaxed_in": "r²SCAN+rVV10", "starting_structure": "a measured one from the Crystallography Open Database"}, "ground_state": {"method": "r²SCAN+rVV10", "program": "dft", "energy_above_hull_meV_per_atom": 224, "magnetic_order": "none"}, "notes_on_the_results": {"notes": ["By Löwdin's projections, N1's p orbital along the axis of Vzz holds 1.59 electrons, and the two across it 1.16 each on average; N2's p orbital along the axis of Vzz holds 1.62 electrons, and the two across it 1.14 each on average. These counts move charge from anions to cations, so they compare only between sites with like neighbours, and to about 0.03 electron. In our tests such counts followed large changes of a gradient, but not always those of about 10%.", "Where the asymmetry is near 1, Vzz's sign and axis say little."]}, "run_times": {"this_property": ["r²SCAN+rVV10 single point with electric field gradients (70 atoms, 75 k-points): 35 s on 16 vCPUs (AMD EPYC).", "r²SCAN+rVV10 single point (70 atoms, 75 k-points): 40 s on 16 vCPUs (AMD EPYC).", "Together these used 20 vCPU-minutes."]}}